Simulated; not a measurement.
{"formula": "Pt2Ge", "space_group": "P-62m", "property": "relaxed structure and ground state", "method": {"name": "revPBE+D3", "program": "dft", "in_general": "The crystal is relaxed with density functional theory in a plane-wave PAW code, using revPBE+D3, with spin. That is revPBE, a GGA functional, with the D3(BJ) correction for dispersion forces. DFT starts from a learned potential's guess (PET-MAD or PET-OMat) where that lies near the starting structure, and from the starting structure too where the guess goes far. A few collinear magnetic orders are tried wherever a moment survives, and the relaxation keeps the starting symmetry unless such an order lowers it. All this is at 0 K, for perfectly ordered crystals, without zero-point energy, spin–orbit coupling or a Hubbard U."}, "structure": {"cell": {"a": 6.742, "c": 3.433}, "sites": [["Pt", "3f", 0.3814, 0, 0], ["Pt", "3g", 0.7186, 0, 0.5], ["Ge", "1a", 0, 0, 0], ["Ge", "2d", "1/3", "2/3", 0.5]], "relaxed_in": "revPBE+D3", "starting_structure": "a calculated one from the Materials Project", "before_relaxation": {"space_group": "P-62m", "cell": {"a": 6.744, "c": 3.541}, "sites": [["Pt", "3f", 0.3782, 0, 0], ["Pt", "3g", 0.7169, 0, 0.5], ["Ge", "1a", 0, 0, 0], ["Ge", "2d", "1/3", "2/3", 0.5]]}}, "values": {"volume_Å3_per_atom": 15.01, "density_g_per_cm3": 17.06, "formation_energy_eV_per_atom": -0.402, "band_gap_eV": 0.0, "magnetic_order": "none"}, "notes_on_the_results": {"notes": ["Relaxed Pt₂Ge: space group P-62m, 9 atoms in the primitive cell, 15.01 Å³ per atom, 17.06 g/cm³", "Neighbours: Pt1 has 5 Ge (1 at 2.57 and 4 at 2.72 Å) and 6 Pt (2 at 2.85 and 4 at 2.88 Å). Pt2 has 4 Ge (2 at 2.44 and 2 at 2.56 Å) and 6 Pt (2 at 2.85 and 4 at 2.88 Å). Ge1 has 9 Pt (6 at 2.56 and 3 at 2.57 Å) [tricapped trigonal prism]. Ge2 has 9 Pt (3 at 2.44 and 6 at 2.72 Å). The shortest Ge–Ge distance is 3.43 Å.", "Formation energy: −0.402 eV per atom, from fcc Pt (space group Fm-3m) and Ge (space group Fd-3m).", "Magnetism: no moments. No lower state came from starting with parallel spins.", "Band gap (revPBE+D3): none, so it is a metal. Its electrons could fill whole bands, but these overlap the next by at least 1.42 eV. The density of states at the Fermi level, averaged over about 0.1 eV, is 0.19 per eV per atom."]}, "run_times": {"this_calculation": ["revPBE+D3 single point, 5 runs (9 atoms): from 11 s (270 k-points, light settings) to 23 s (896 k-points) on 4 vCPUs (Intel Xeon), summing to 84 s.", "revPBE+D3 relaxation (9 atoms, 396 k-points, 6 steps): 27 s on 4 vCPUs (Intel Xeon).", "revPBE+D3 single point with band energies (9 atoms, 432 k-points, bands at 158 k-points): 32 s on 4 vCPUs (Intel Xeon).", "s-dftd3, D3 dispersion energies at several volumes (9 atoms): 1 s on 4 vCPUs (AMD EPYC).", "Together these used 9.6 vCPU-minutes."]}}